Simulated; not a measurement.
{"formula": "FeV2O4", "space_group": "I4_1/a", "property": "relaxed structure and ground state", "method": {"name": "r²SCAN+U (U = 2.5 eV on Fe and 1 eV on V)", "program": "dft", "in_general": "The crystal is relaxed with density functional theory in a plane-wave PAW code, using r²SCAN+U, with spin. That is r²SCAN, a meta-GGA functional, with Dudarev's U of 1.4 eV on Ti, 1 eV on V, 1 eV on Cr, 1.7 eV on Mn, 2.5 eV on Fe, 2.3 eV on Co, 2.4 eV on Ni, 2.7 eV on Mo and 3 eV on W. DFT starts from a learned potential's guess (PET-MAD or PET-OMat) where that lies near the starting structure, and from the starting structure too where the guess goes far. A few collinear magnetic orders are tried wherever a moment survives, and the relaxation keeps the starting symmetry unless such an order, or an order of the orbitals, lowers it. All this is at 0 K, for perfectly ordered crystals, without zero-point energy, spin–orbit coupling or long-range dispersion forces. Each U acts on the metal's d orbitals, made orthogonal to its neighbours' orbitals. Shinagawa et al. fitted the values to oxides' enthalpies and cathodes' voltages (2026, arXiv:2611.35542), and we refitted V's and Fe's to measured enthalpies, since theirs act on other orbitals and are too strong on these. With a U the d electrons can settle in several states, so the DFT code searches for the lowest within the cell. Where its orbitals have less symmetry than the crystal, the atoms are free to follow. Bonding puts some charge into orbitals that are formally empty, most often under 0.4 of an electron for each orbital and spin, but up to about 0.75 in those that point at the anions around trivalent or tetravalent Mn or Ni. So a d shell's printed occupations add up to more than its ion's count, by about 0.3 for a divalent ion in an oxide, 1 for a trivalent one, 2 for a tetravalent one, and 2 to 4.5 where it is formally empty.", "caveats": ["The reference energies of O₂, F₂, Cl₂ and each metal with a U, and most values of U, were fitted to measured formation enthalpies, which may have included this crystal's.", "Iron's U was chosen here to suit measured enthalpies, one measured voltage and the measured band gap of Fe₂O₃."]}, "caution": "Some of these results are doubtful; see the notes after them.", "values": {"volume_Å3_per_atom": 10.88, "density_g_per_cm3": 4.83, "formation_energy_eV_per_atom": -2.245, "band_gap_eV": 1.05, "least_direct_gap_eV": 1.12, "magnetic_order": "ferrimagnetic", "net_spin_moment_μB_per_formula_unit": 0.0, "largest_atomic_spin_moment_μB": 3.32}, "structure": {"origin_choice": 2, "cell": {"a": 5.997, "c": 8.474}, "sites": [["Fe", "4a", 0, 0.25, 0.125], ["V", "8d", 0, 0, 0.5], ["O", "16f", 0.0079, 0.0209, 0.7363]], "relaxed_in": "r²SCAN+U (U = 2.5 eV on Fe and 1 eV on V)", "starting_structure": "a measured one from the Crystallography Open Database", "before_relaxation": {"space_group": "Fd-3m", "origin_choice": 2, "cell": {"a": 8.453}, "sites": [["Fe", "8a", 0.125, 0.125, 0.125], ["V", "16d", 0.5, 0.5, 0.5], ["O", "32e", 0.261, 0.261, 0.261]]}}, "measured": ["Measured at an unlisted temperature, in space group Fd-3m: a = 8.453 Å (Reuter et al., Zeitschrift für anorganische und allgemeine Chemie, 1969; COD 9012329). The relaxed volume is 0.9% larger. The relaxed crystal is less symmetric than the measured one: its atoms are displaced by up to 0.05 Å."], "notes_on_the_results": {"notes": ["Relaxed FeV₂O₄: space group I4_1/a, which is within 0.1 Å of space group Fd-3m, 14 atoms in the primitive cell, 10.88 Å³ per atom, 4.83 g/cm³", "The crystal began in space group Fd-3m with 14 atoms in the primitive cell, and lost some of that symmetry.", "Neighbours: Fe has 4 O at 2.01 Å [FeO₄ tetrahedron]. V has 6 O (2 at 2.00, 2 at 2.01 and 2 at 2.07 Å) [VO₆ octahedron, angles 83 to 97°]. O has 3 V (1 at 2.00, 1 at 2.01 and 1 at 2.07 Å) and 1 Fe at 2.01 Å. The shortest V–V distance is 3.00 Å, Fe–V 3.51 Å and Fe–Fe 3.67 Å.", "Formation energy: −2.245 eV per atom, from Fe's fitted energy, V's fitted energy and O₂'s fitted energy.", "Magnetism: ferrimagnetic, with no net moment. Spins are parallel out to 3.00 Å, and opposed in all of the Fe–V pairs at 3.52 Å and in none of the Fe–Fe pairs at 3.67 Å. The moments within atomic spheres, whose radii are about 0.4 of each atom's shortest bond and so grow with it, are Fe 3.32, V −1.53 μB.", "This is the lowest state found from 13 collinear starts. On the structure relaxed from parallel spins, rougher runs with fewer k-points give the states these energies in meV per Fe or V atom, by the share of pairs that are opposed: this order (none of V–V at 3.00 Å, all of Fe–V at 3.52 Å and none of Fe–Fe at 3.67 Å), 0; 2/3 of V–V at 3.00 Å, half of Fe–V at 3.52 Å and all of Fe–Fe at 3.67 Å, +4.3; 2/3 of V–V at 3.00 Å, half of Fe–V at 3.52 Å and none of Fe–Fe at 3.67 Å, +5.4. Some spins of a parallel start turned over by themselves, so there is no relaxed parallel state to compare with. The list leaves out further states, from +6.2 up.", "By our own fit to the orders' energies, the couplings compete. So a non-collinear order, which this search leaves out, is likely to be lower.", "Occupations of the d shells' natural orbitals, out of 1 for each spin, with U = 2.5 eV on Fe and 1 eV on V: Fe, majority 1.00, 0.99 × 4 and minority 0.97, 0.10 × 2, 0.07, 0.04; V, majority 0.98, 0.96, 0.27, 0.23, 0.17 and minority 0.23, 0.20, 0.10, 0.08, 0.07.", "These electrons may settle in several states, and this is the lowest that a search found in this cell. Their orbitals have less symmetry than the starting structure, and the atoms were free to follow. A run that starts from free atoms' orbitals, with high parallel spins, ends instead in a metal with moments of 1.6 μB. Before any relaxation, that lies 668 meV per atom above the lowest state that a search of the orbitals finds.", "Band gap (r²SCAN+U): 1.05 eV, indirect, from a point near k = (0.25, 0.68, 0) to a point near k = (0, 0, 0.76). Both edges belong to the spin of the negative moments. The least direct gap within one spin is 1.12 eV, at a point near k = (0.14, 0.1, 0.81). Here k is in the reciprocal axes of the conventional cell."]}, "run_times": {"this_calculation": ["r²SCAN+U single point, 3 runs (14 atoms, 4×4×4 k-mesh, spin-polarised): 24 s to 5.8 min each on 4 vCPUs, summing to 9.8 min.", "r²SCAN+U search for the lowest filling of the orbitals, 3 runs (14 atoms, spin-polarised, light settings): from 10 s (3×3×3 k-mesh) to 5.4 min (16 k-points) on 4 vCPUs, summing to 9.4 min.", "r²SCAN+U single point, 18 runs (14 atoms): from 9 s (48 k-points, spin-polarised, light settings) to 36 s (4×4×4 k-mesh, spin-polarised) on 4 vCPUs, summing to 5.7 min.", "r²SCAN+U single point, 2 runs (28 atoms, 32 k-points, spin-polarised, light settings): 11 to 13 s each on 16 vCPUs (AMD EPYC).", "r²SCAN+U relaxation, 6 runs (14 atoms, spin-polarised): from 16 s (5×5×5 k-mesh, 8 steps) to 41 s (294 k-points, 2 steps) on 16 vCPUs, summing to 2.6 min.", "r²SCAN+U single point with band energies, 3 runs (14 atoms, 7×7×7 k-mesh, spin-polarised): from 20 s (bands at 45 k-points) to 30 s (bands at 230 k-points) on 16 vCPUs, summing to 72 s.", "Together these used 2.8 vCPU-hours."]}}